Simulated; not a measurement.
{"formula": "NbNiAl", "space_group": "I4mm", "property": "orbital make-up of the electronic states", "method": {"name": "r²SCAN, with Löwdin's projections of the states", "program": "our DFT code", "known_error": "In our tests on 61 crystals, our DFT code and VASP agreed within 0.05 eV on a centre and 1 point on a share nine times in ten, but another choice of orbitals often changes a share by 10 to 60% of itself, and typically moves a centre by 0.1 eV, or by 0.3 for an early metal's d and 0.7 for a metal's p."}, "notes": ["Our DFT code projects the states on free atoms' orbitals, made orthogonal by Löwdin's method, and our own script averages over energy, so counts and shares are approximate.", "A shell's centre is the mean energy of the middle 80% of its filled states, over all its element's atoms, and its marks are the means around their 10% and 90% points. Its count includes its share of the bonds, so a formally empty shell has one too.", "Energies are from the Fermi level, and states are counted down to −12 eV, or −17 for Nb 4d and Al 3p. A shell may have gaps between its marks, so its centre is a mean and needn't be a level. Weight in a distant band can pull a mark far out, and the centre too.", "Densities of states are of both spins, and are converged to about 5%, except beside narrow peaks and in dips. Those at the Fermi level are averaged over about 0.1 eV, so beside a steep edge they take in its tail.", "The rest of the states lies in shells that aren't named, such as most elements' outer s, or in no orbital, as between the atoms. Most metals' empty p shells aren't projected on, so their neighbours' counts and shares take in part of that weight."], "values": {"filled_shells": {"Nb 4d": {"electrons_per_atom": 4.4, "centre_eV": -2.17, "lower_mark_eV": -4.6, "upper_mark_eV": -0.5}, "Ni 3d": {"electrons_per_atom": 8.9, "centre_eV": -2.24, "lower_mark_eV": -3.6, "upper_mark_eV": -1.0}, "Al 3p": {"electrons_per_atom": 2.3, "centre_eV": -3.73, "lower_mark_eV": -7.3, "upper_mark_eV": -1.0}}, "states_at_the_fermi_level_per_eV_per_atom": 0.54, "mean_states_per_eV_per_atom_in_ranges_from_the_fermi_level": {"−1.5 to 0 eV": 0.86, "−0.3 to 0 eV": 0.58, "0 to 0.3 eV": 0.4, "0 to 1.5 eV": 0.42}, "shares_at_the_fermi_level_percent": {"Ni 3d": 40, "Nb 4d": 39, "Al 3p": 9, "the rest": 11}, "states_at_the_fermi_level_per_eV_per_atom_of_its_element": {"Nb 4d": 0.63, "Ni 3d": 0.65, "Al 3p": 0.15}}, "structure": {"cell": {"a": 2.822, "c": 10.562}, "sites": [["Nb", "2a", 0, 0, 0], ["Ni", "2a", 0, 0, 0.3235], ["Al", "2a", 0, 0, 0.6905]], "relaxed_in": "r²SCAN", "starting_structure": "a calculated one from the Alexandria database"}, "ground_state": {"method": "r²SCAN", "program": "our DFT code", "energy_above_hull_meV_per_atom": 51, "magnetic_order": "none"}, "notes_on_the_results": {"notes": ["Within 1.5 eV of the Fermi level the density of states, per eV and atom and averaged over about 0.1 eV, is highest (1.38) at −1.45 eV. It stays above half of that from −2.48 to −1.23 eV, which reaches beyond those 1.5 eV. Within 1.5 eV of the Fermi level it is lowest (0.33) at +1.45 eV.", "The remaining notes are on the crystal's structure and ground state.", "The crystal lies 51 meV per atom above another structure of this formula, one from Alexandria in space group Imma."]}, "run_times": {"this_property": ["Our DFT code, r²SCAN single point with density of states (3 atoms, 13×13×13 k-mesh, 24×24×24 k-mesh for the density of states): 45 s on 4 vCPUs (Intel Xeon)."]}}